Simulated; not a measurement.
{"formula": "HfO2", "space_group": "P2_1/c", "property": "a dopant's or impurity's charge states, levels and formation energy", "of": {"defect": "interstitial P"}, "series": ["Guests between the atoms in HfO2 (P2_1/c)", "P between the atoms in different crystals"], "results": {"r²SCAN": {"method": {"name": "r²SCAN supercell at one k-point, searched from several starting structures in PBEsol, corrected for its size, and set against HSE06's band edges, with the energies of the states that are stable or nearly so from a larger supercell of 144 atoms", "program": "VASP 6.6.1 for the supercells and the alignment of the band edges, and our DFT code for the host's permittivities, gap in HSE06 and competing phases, with our own scripts for the search, the relaxations and the size correction", "known_error": "As it's run here, against 10 measured levels of interstitials (all in Si or Ge), this method was 0.08 eV off on average, or 7% of the gap (18% at worst), where guessing mid-gap is 27% off. Any that it didn't find in the gap (2) count as at its edge. That passed our mark. The tests of the method as it's run here weren't blind: the calculation, and our rules for which values count, were refined after results on those cases had been seen, though nothing was fitted to them. Formation energies were checked only for 8 interstitial 3d metals in Si, and were 0.43 eV (16%) from measured ones on average, and mostly too low.", "formation_energies": "They are VASP's, all raised by 0.02 eV, which is our DFT code's difference from it on single points at a charge of +3, each with its own elements. That is because VASP's PAW files here are lighter. At a charge of +5 the shifted energy still lies about 0.25 eV above our DFT code's."}, "values": {"host_band_gap_in_HSE06_eV": 5.68, "stable_charges": [5, 3, 1, -1, -3], "transition_levels": [{"charges": "+5/+3", "above_valence_band_eV": 1.6, "below_conduction_band_eV": 4.08}, {"charges": "+3/+1", "above_valence_band_eV": 3.52, "below_conduction_band_eV": 2.17}, {"charges": "+1/-1", "above_valence_band_eV": 4.07, "below_conduction_band_eV": 1.61}, {"charges": "-1/-3", "above_valence_band_eV": 4.38, "below_conduction_band_eV": 1.31}], "formation_energy_with_fermi_level_at_valence_band_top_eV": {"+5": -8.89, "+4": -6.48, "+3": -5.7, "+2": -1.22, "+1": 1.34, "0": 6.24, "-1": 9.47, "-2": 14.29, "-3": 18.23}, "formation_energy_with_fermi_level_in_mid_gap_eV": 2.83, "growth_for_these_energies": {"favours_the_defect": "most", "chemical_potentials_from_elements_at_0_K_eV": {"P": 0.0}, "in_equilibrium_with": ["elemental P"]}, "capture_of_a_carrier": {"charge_before": -3, "captures": "hole", "zero_phonon_line_eV": 3.94, "relaxation_energy_eV": 1.08, "mean_phonon_energy_meV": 48, "huang_rhys_factor": 22.2, "classical_barrier_to_nonradiative_capture_eV": 1.91, "emission_peak_if_radiative_eV": 2.87, "emission_width_at_300_K_eV": 0.63}}, "bader_charges": {"method": "Bader's partition of r²SCAN's density in our DFT code, on VASP's structures and spins, in units of e. They are usually much smaller than formal charges.", "by_the_cell's_charge": {"+5": {"guest": 3.76, "nearest_neighbours": [{"element": "O", "count": 5, "mean_charge": -1.48, "in_the_perfect_crystal": -1.35}]}, "+3": {"guest": 2.44, "nearest_neighbours": [{"element": "O", "count": 3, "mean_charge": -1.51, "in_the_perfect_crystal": -1.37}]}, "+1": {"guest": 0.94, "nearest_neighbours": [{"element": "O", "count": 2, "mean_charge": -1.43, "in_the_perfect_crystal": -1.34}]}, "−1": {"guest": -0.28, "nearest_neighbours": [{"element": "O", "count": 1, "mean_charge": -1.37, "in_the_perfect_crystal": -1.34}]}, "−3": {"guest": -1.33, "nearest_neighbours": [{"element": "Hf", "count": 6, "mean_charge": 2.59, "in_the_perfect_crystal": 2.73}, {"element": "O", "count": 7, "mean_charge": -1.36, "in_the_perfect_crystal": -1.36}]}}}, "second_code": {"method": "Our DFT code repeated the stable states in r²SCAN as single points on VASP's structures and spins, with its own PAW files and its own energies of the elements. It then searched each for a lower electronic state, with the spin free and the atoms held. The structures, the band edges, any change in a larger supercell and any hydrogen-like estimate are taken from the first calculation, so those aren't checked.", "levels_above_valence_band": {"(+5/+3)": {"VASP_eV": 1.6, "dft_eV": 1.73, "difference_as_percent_of_the_gap": 2.2}, "(+3/+1)": {"VASP_eV": 3.52, "dft_eV": 3.52, "difference_as_percent_of_the_gap": 0.1}, "(+1/−1)": {"VASP_eV": 4.07, "dft_eV": 4.07, "difference_as_percent_of_the_gap": -0.1}, "(−1/−3)": {"VASP_eV": 4.38, "dft_eV": 4.36, "difference_as_percent_of_the_gap": -0.2}}, "formation_energy_from_the_elements_in_mid_gap": {"VASP_eV": 2.81, "dft_eV": 2.83, "difference_as_percent": 0.8}, "search_by_charge": {"+5": "It found no state more than 0.05 eV lower.", "+3": "It found no state more than 0.05 eV lower.", "+1": "It found no state more than 0.05 eV lower.", "−1": "It found no state more than 0.05 eV lower.", "−3": "It found no state more than 0.05 eV lower."}}, "g0w0": {"method": "Our DFT code ran G₀W₀ from r²SCAN, without spin–orbit coupling, on the host's own cell, with a k-mesh of 3×3×3, and on the defect's closed shells, with the supercell's 72 sites and one k-point. A closed shell's quasiparticle gives the level with the atoms held, and our own code corrects that for the cell's size, taking its charge as a point. VASP's energy of the relaxation that follows is added where an electron leaves, and subtracted where one arrives. A level that takes several electrons at once is the mean of its steps. These levels weren't converged in the cell's size or checked against measurements, and a d or f level can depend strongly on the functional from which G₀W₀ starts.", "host's_gap_eV": 6.11, "levels": {"(+5/+3)": {"r²SCAN's_level_as_percent_of_HSE06's_gap": 28, "G₀W₀'s_level_above_its_valence_band_eV": 1.69, "as_percent_of_its_gap": 28, "steps": [{"from_charge": 5, "to_charge": 4, "G₀W₀'s_level_with_the_atoms_held_eV": 4.86, "r²SCAN's_relaxation_energy_eV": 1.95, "change_in_a_larger_supercell_eV": -0.1}, {"from_charge": 3, "to_charge": 4, "G₀W₀'s_level_with_the_atoms_held_eV": -0.28, "r²SCAN's_relaxation_energy_eV": 0.83, "change_in_a_larger_supercell_eV": 0.02}]}, "(−1/−3)": {"r²SCAN's_level_as_percent_of_HSE06's_gap": 77, "G₀W₀'s_level_above_its_valence_band_eV": 4.66, "as_percent_of_its_gap": 76, "steps": [{"from_charge": -1, "to_charge": -2, "G₀W₀'s_level_with_the_atoms_held_eV": 6.24, "r²SCAN's_relaxation_energy_eV": 1.08, "change_in_a_larger_supercell_eV": 0.06}, {"from_charge": -3, "to_charge": -2, "G₀W₀'s_level_with_the_atoms_held_eV": 2.96, "r²SCAN's_relaxation_energy_eV": 1.08, "change_in_a_larger_supercell_eV": 0.07}]}}}}, "HSE06": {"method": {"name": "HSE06 supercell at one k-point, with the atoms relaxed from where r²SCAN left them after a search in PBEsol, and corrected for its size, with r²SCAN's changes of energy in a larger supercell of 144 atoms", "program": "Our DFT code, after the semilocal runs in VASP 6.6.1, with our own scripts for the search, the relaxations and the size correction", "known_error": "As it's run here, against 9 measured levels of interstitials (all in Si or Ge), this method was 0.13 eV off on average, or 12% of the gap (28% at worst), where guessing mid-gap is 26% off. Any that it didn't find in the gap (2) count as at its edge. That missed our pass mark, since it lacked over a fifth of the levels. It gave no value for 1 more. The tests of the method as it's run here weren't blind: the calculation, and our rules for which values count, were refined after results on those cases had been seen, though nothing was fitted to them."}, "values": {"host_band_gap_eV": 5.72, "stable_charges": [5, 3, 1, -1, -3], "transition_levels": [{"charges": "+5/+3", "above_valence_band_eV": 1.8, "below_conduction_band_eV": 3.93}, {"charges": "+3/+1", "above_valence_band_eV": 3.62, "below_conduction_band_eV": 2.1}, {"charges": "+1/-1", "above_valence_band_eV": 4.19, "below_conduction_band_eV": 1.53}, {"charges": "-1/-3", "above_valence_band_eV": 4.49, "below_conduction_band_eV": 1.23}]}}, "DD-RSH-CAM": {"method": {"name": "DD-RSH-CAM supercell at one k-point, with the atoms relaxed from where r²SCAN left them after a search in PBEsol, and corrected for its size, with r²SCAN's changes of energy in a larger supercell of 144 atoms", "program": "Our DFT code, after the semilocal runs in VASP 6.6.1, with our own scripts for the search, the relaxations and the size correction", "known_error": "As it's run here, against 9 measured levels of interstitials (all in Si or Ge), this method was 0.23 eV off on average, or 20% of the gap (54% at worst), and mostly too high, where guessing mid-gap is 26% off. Any that it didn't find in the gap (2) count as at its edge. That missed our pass mark, since it lacked over a fifth of the levels. It gave no value for 1 more. The tests of the method as it's run here weren't blind: the calculation, and our rules for which values count, were refined after results on those cases had been seen, though nothing was fitted to them."}, "values": {"host_band_gap_eV": 6.84, "stable_charges": [5, 3, 1, -1, -3], "transition_levels": [{"charges": "+5/+3", "above_valence_band_eV": 2.51, "below_conduction_band_eV": 4.33}, {"charges": "+3/+1", "above_valence_band_eV": 4.46, "below_conduction_band_eV": 2.38}, {"charges": "+1/-1", "above_valence_band_eV": 4.96, "below_conduction_band_eV": 1.88}, {"charges": "-1/-3", "above_valence_band_eV": 5.24, "below_conduction_band_eV": 1.6}]}}}, "agreement": "The functionals r²SCAN, HSE06 and DD-RSH-CAM agree that this defect can turn positive (a donor level) or negative (an acceptor level), and that it is stable at a charge of +5, +3, +1, −1 and −3. A level counts here however deep it is, and needn't dope the crystal. Of the levels that can be compared, (+5/+3) differs most: r²SCAN, HSE06 and DD-RSH-CAM put it 28%, 31% and 37% of the way up their gaps, and differ by 9% of the gap. These results aren't independent: the hybrids start from r²SCAN's structures and spins, or from each other's, and try no other charge, and r²SCAN takes HSE06's band edges.", "formation_energy_from_the_elements_in_mid_gap": {"about": "The guest comes from its element at 0 K, and any atom that it replaces returns to its own, so no compound limits their chemical potentials. The Fermi level is in the middle of HSE06's gap, and each method has its own lowest charge there. The elements have r²SCAN's structures and magnetic orders in each method, but for weak moments and moves worth under 0.05 eV, and any change that r²SCAN found in a larger supercell is added in each. Unless it's noted otherwise, the r²SCAN and rev-vdW-DF2 values are VASP's, shifted by our DFT code's difference from it on single points in r²SCAN. The HSE06 value comes from the same code and supercells as its levels, with no dispersion forces. The rev-vdW-DF2 value comes from single points in VASP on r²SCAN's structures and spins, at each charge within 0.5 eV of the lowest in r²SCAN. HSE06's and rev-vdW-DF2's formation energies haven't been checked against measurements.", "r²SCAN": {"program": "VASP, shifted towards our DFT code", "charge": 3, "energy_eV": 2.83}, "HSE06": {"program": "our DFT code", "charge": 3, "energy_eV": 2.56, "by_charge_with_fermi_level_at_valence_band_top_eV": {"+5": -9.62, "+3": -6.03, "+1": 1.22, "−1": 9.59, "−3": 18.58}}, "rev-vdW-DF2": {"program": "VASP, shifted towards our DFT code", "charge": 3, "energy_eV": 3.03}, "agreement": {"on_the_sign": "they agree", "spread_eV": 0.47, "spread_as_percent_of_the_mean_size": 17}}, "explaining_quantities": {"about": "These are for the first supercell, and the charges that came out stable, except those whose energy is only an estimate. Each functional relaxes from the last one's structure, and stops once it's predicted to gain under 8 meV more (16 in r²SCAN, after its first step), so distances may be a few hundredths of an Å off its own minimum, or still the last one's. One k-point can split bonds that should be equal, by as much as 6% for a soft centre in a narrow gap, and so a splitting of that size doesn't show a real distortion. A guest's move off its site may be false too. Orbitals are Kohn–Sham ones at the supercell's one k-point, which misses the band edges, and count from that functional's own valence-band top with no correction for the cell's charge, so they aren't transition levels. The nearest atoms needn't all be bonded.", "host_band_edges_on_r²SCAN's_structure_with_the_mean_potentials_aligned": {"r²SCAN": {"valence_band_top_eV": 0.0, "conduction_band_bottom_eV": 4.55}, "HSE06": {"valence_band_top_eV": -0.7, "conduction_band_bottom_eV": 4.98}}, "host_static_permittivity_in_r²SCAN_principal_values": [14.6, 18.2, 20.1], "r²SCAN": {"moments_and_shares": "within VASP's atomic spheres", "by_charge": {"+5": {"nearest_atoms_Å": {"O": [1.63, 1.64, 1.64, 1.65, 1.7]}, "largest_move_of_a_host_atom_Å": 0.66, "the_cell's_moment_μB": 0, "highest_filled_orbital": {"eV": -0.22, "percent_on_the_guest": 0}, "lowest_empty_orbital": {"eV": 4.29, "percent_on_the_guest": 12}}, "+3": {"nearest_atoms_Å": {"O": [1.59, 1.62, 1.63], "Hf": [2.45]}, "largest_move_of_a_host_atom_Å": 1.56, "the_cell's_moment_μB": 0, "highest_filled_orbital": {"eV": 0.39, "percent_on_the_guest": 23}, "lowest_empty_orbital": {"eV": 4.6, "percent_on_the_guest": 0}}, "+1": {"nearest_atoms_Å": {"O": [1.73, 1.77, 2.25, 2.33]}, "largest_move_of_a_host_atom_Å": 0.3, "the_cell's_moment_μB": 0, "highest_filled_orbital": {"eV": 1.57, "percent_on_the_guest": 33}, "lowest_empty_orbital": {"eV": 4.79, "percent_on_the_guest": 0}}, "-1": {"nearest_atoms_Å": {"O": [1.76, 2.43], "Hf": [2.45, 2.49]}, "largest_move_of_a_host_atom_Å": 0.56, "the_cell's_moment_μB": 0, "highest_filled_orbital": {"eV": 1.83, "percent_on_the_guest": 32}, "lowest_empty_orbital": {"eV": 4.51, "percent_on_the_guest": 9}}, "-3": {"nearest_atoms_Å": {"Hf": [2.42, 2.55, 2.59, 2.63, 2.73, 2.87], "O": [2.51, 2.58, 2.61, 2.61, 2.79, 2.86]}, "largest_move_of_a_host_atom_Å": 1.09, "the_cell's_moment_μB": 0, "highest_filled_orbital": {"eV": 2.1, "percent_on_the_guest": 28}, "lowest_empty_orbital": {"eV": 4.78, "percent_on_the_guest": 0}}}}, "HSE06": {"moments_and_shares": "Hirshfeld's and Voronoi's, in our DFT code", "by_charge": {"+5": {"nearest_atoms_Å": {"O": [1.62, 1.63, 1.63, 1.63, 1.69]}, "largest_move_of_a_host_atom_Å": 0.68, "the_cell's_moment_μB": 0, "highest_filled_orbital": {"eV": -0.21, "percent_on_the_guest": 0}, "lowest_empty_orbital": {"eV": 5.48, "percent_on_the_guest": 14}}, "+3": {"nearest_atoms_Å": {"O": [1.58, 1.61, 1.61], "Hf": [2.46]}, "largest_move_of_a_host_atom_Å": 1.57, "the_cell's_moment_μB": 0, "highest_filled_orbital": {"eV": 0.57, "percent_on_the_guest": 30}, "lowest_empty_orbital": {"eV": 5.7, "percent_on_the_guest": 1}}, "+1": {"nearest_atoms_Å": {"O": [1.71, 1.75, 2.25, 2.34]}, "largest_move_of_a_host_atom_Å": 0.3, "the_cell's_moment_μB": 0, "highest_filled_orbital": {"eV": 1.94, "percent_on_the_guest": 42}, "lowest_empty_orbital": {"eV": 5.96, "percent_on_the_guest": 0}}, "-1": {"nearest_atoms_Å": {"O": [1.76, 2.43], "Hf": [2.45, 2.51]}, "largest_move_of_a_host_atom_Å": 0.55, "the_cell's_moment_μB": 0, "highest_filled_orbital": {"eV": 2.24, "percent_on_the_guest": 42}, "lowest_empty_orbital": {"eV": 5.7, "percent_on_the_guest": 16}}, "-3": {"nearest_atoms_Å": {"Hf": [2.46, 2.55, 2.58, 2.62, 2.74, 2.86], "O": [2.52, 2.59, 2.59, 2.59, 2.79, 2.85]}, "largest_move_of_a_host_atom_Å": 1.09, "the_cell's_moment_μB": 0, "highest_filled_orbital": {"eV": 2.5, "percent_on_the_guest": 40}, "lowest_empty_orbital": {"eV": 5.95, "percent_on_the_guest": 2}}}}, "DD-RSH-CAM": {"moments_and_shares": "Hirshfeld's and Voronoi's, in our DFT code", "by_charge": {"+5": {"nearest_atoms_Å": {"O": [1.6, 1.62, 1.62, 1.62, 1.67]}, "largest_move_of_a_host_atom_Å": 0.7, "the_cell's_moment_μB": 0, "highest_filled_orbital": {"eV": -0.21, "percent_on_the_guest": 0}, "lowest_empty_orbital": {"eV": 6.63, "percent_on_the_guest": 12}}, "+3": {"nearest_atoms_Å": {"O": [1.56, 1.59, 1.59], "Hf": [2.46]}, "largest_move_of_a_host_atom_Å": 1.54, "the_cell's_moment_μB": 0, "highest_filled_orbital": {"eV": 0.79, "percent_on_the_guest": 34}, "lowest_empty_orbital": {"eV": 6.84, "percent_on_the_guest": 1}}, "+1": {"nearest_atoms_Å": {"O": [1.67, 1.72, 2.28, 2.35]}, "largest_move_of_a_host_atom_Å": 0.31, "the_cell's_moment_μB": 0, "highest_filled_orbital": {"eV": 2.31, "percent_on_the_guest": 44}, "lowest_empty_orbital": {"eV": 7.08, "percent_on_the_guest": 0}}, "-1": {"nearest_atoms_Å": {"O": [1.73, 2.45], "Hf": [2.45, 2.5]}, "largest_move_of_a_host_atom_Å": 0.53, "the_cell's_moment_μB": 0, "highest_filled_orbital": {"eV": 2.48, "percent_on_the_guest": 44}, "lowest_empty_orbital": {"eV": 6.78, "percent_on_the_guest": 16}}, "-3": {"nearest_atoms_Å": {"Hf": [2.44, 2.56, 2.59, 2.62, 2.74, 2.87], "O": [2.52, 2.59, 2.6, 2.61, 2.78, 2.86]}, "largest_move_of_a_host_atom_Å": 1.08, "the_cell's_moment_μB": 0, "highest_filled_orbital": {"eV": 2.78, "percent_on_the_guest": 42}, "lowest_empty_orbital": {"eV": 7.05, "percent_on_the_guest": 2}}}}}, "structure": {"host": {"relaxed_in": "r²SCAN", "relaxed_by": "our DFT code", "cell": {"a": 5.113, "b": 5.182, "c": 5.295, "beta": 99.47}, "sites": [["Hf", "4e", 0.2237, 0.0419, 0.2917], ["O", "4e", 0.052, 0.7423, 0.5215], ["O", "4e", 0.4299, 0.1661, 0.6561]], "starting_structure": "a measured one from the Crystallography Open Database"}, "defect_in_r²SCAN": {"supercell_vectors_Å": [[5.978, -5.182, -5.23], [5.978, 5.182, -5.23], [3.385, 0.0, 10.441]], "the_16_nearest_atoms_from_the_guest_by_charge_Å": {"+5": [["O", 1.5, 0.64, -0.02], ["O", -0.16, -0.82, 1.41], ["O", -0.43, 0.52, -1.5], ["O", -0.77, 1.29, 0.69], ["O", 0.19, -1.53, -0.72], ["Hf", 1.74, -0.55, -1.87], ["Hf", -2.29, -0.01, 1.59], ["O", -2.62, -1.42, 0.07], ["O", 2.62, -1.56, -0.04], ["Hf", 1.0, 2.67, 1.1], ["Hf", -1.65, 2.29, -1.18], ["Hf", 1.08, -2.71, 1.02], ["O", 1.57, 1.16, 2.47], ["O", 0.14, 3.18, -0.82], ["O", -3.14, 1.08, -0.13], ["Hf", 3.18, -0.07, 1.52]], "+3": [["O", -0.93, 0.51, -1.19], ["O", 0.7, -1.38, -0.48], ["O", 1.2, 1.07, -0.21], ["Hf", -1.19, -0.25, 2.13], ["O", -2.2, -1.03, 0.59], ["O", -1.51, 1.63, 1.56], ["O", 0.36, -1.56, 2.37], ["Hf", 2.46, -0.43, -1.44], ["O", 0.72, 1.04, 2.62], ["Hf", 0.11, 2.28, -1.87], ["Hf", -2.89, -0.46, -1.35], ["O", -1.66, -1.97, -2.0], ["O", 3.03, -1.08, 0.51], ["O", 1.71, 1.07, -2.76], ["Hf", 1.86, 2.6, 1.36], ["Hf", 1.96, -2.58, 1.34]], "+1": [["O", -0.35, 1.57, 0.65], ["O", 0.06, -0.9, 1.53], ["O", 0.01, 0.91, -2.05], ["O", 0.56, -1.99, -1.07], ["Hf", -1.94, 0.03, 1.4], ["Hf", 1.76, -0.28, -1.72], ["O", 2.45, 1.24, -0.32], ["O", -2.47, -1.46, -0.03], ["Hf", -1.29, 2.34, -1.3], ["Hf", 1.31, -2.57, 0.86], ["O", -2.82, 1.17, -0.26], ["O", 2.84, -1.36, -0.09], ["O", 1.88, 1.24, 2.28], ["Hf", 1.35, 2.78, 0.91], ["O", -0.97, 0.73, 3.19], ["Hf", -1.25, -2.93, -1.26]], "-1": [["O", -0.8, -1.24, 0.96], ["O", 1.66, 1.39, -1.1], ["Hf", -2.36, 0.35, 0.53], ["Hf", 0.69, -2.39, -0.03], ["O", -1.37, 2.23, -0.07], ["Hf", 0.98, -0.16, -2.49], ["O", 1.37, 1.65, 1.61], ["Hf", 0.19, -0.1, 2.68], ["O", -0.01, -1.89, -2.03], ["O", 1.78, -1.24, 1.77], ["Hf", 2.74, 0.3, 0.55], ["O", 2.35, -1.24, -0.95], ["O", -1.54, 0.92, 2.39], ["O", -0.72, 0.98, -2.78], ["Hf", 0.56, 2.99, 0.15], ["O", -2.91, -1.15, -0.89]], "-3": [["Hf", -2.32, 0.01, 0.71], ["O", -1.53, 1.99, 0.1], ["Hf", 0.54, -2.48, 0.21], ["O", -0.99, -1.83, 1.52], ["Hf", 1.05, -0.31, -2.34], ["O", 1.42, 1.33, 1.74], ["O", 2.01, 1.21, -1.15], ["Hf", 0.54, 2.56, 0.18], ["Hf", 0.16, -0.39, 2.7], ["O", -0.02, -2.07, -1.86], ["O", 2.33, -1.46, -0.8], ["Hf", 2.81, 0.1, 0.59], ["O", -0.69, 0.78, -2.71], ["O", 1.81, -1.48, 1.88], ["O", -1.56, 0.69, 2.54], ["O", -2.92, -1.45, -0.73]]}}}, "notes": {"on all the methods": ["Charges from +5 to −3 were calculated, in a supercell of 72 atoms whose images lie 9.5 Å apart. There, at one mean-value k-point, away from Γ, VASP relaxed 156 defect structures with PBEsol, and then, with r²SCAN, the best at each charge that the defect held. A relaxation stops, often at its first step in the second functional, once it is predicted to gain under 4 meV more in the first or 8 meV in the second (16 after its first step), and that gain is counted. One that runs out of steps may have up to 50 meV left. The size correction (after Kumagai and Oba) uses a static permittivity of 15 to 20 by axis. Of the structures in PBEsol, 84 began from random places, at charges of +5, +3, +2, +1, −1, −2 and −3, and two of these came to no usable end. Where PBEsol left other forms near the best there, the lowest few were relaxed in r²SCAN too. Last, 18 in PBEsol began from the best structure of a nearby charge. That stage, with its finds carried to nearby charges, lowered the first supercell's own state by 0.38 eV at +4 and 0.96 eV at +3.", "Only its likeliest places and some random ones were calculated, so a lower one may have been missed.", "A guest that takes a host atom's site, and leaves that atom between the others, can count as this defect too, but the search often misses such forms. The values aren't compared with those of the two as separate defects, which may cost less.", "Only the nearest neighbours are listed, so longer bonds may be left out.", "Every value leaves out spin–orbit coupling, which in r²SCAN hardly changes the host's gap.", "The host was relaxed with its symmetry kept. On a coarser k-mesh that both codes took, VASP's gap with the supercell's PAW files differs from our DFT code's in HSE06 by −0.087 eV (−1.5%), and in DD-RSH-CAM by −0.165 eV (−2.4%). The conduction-band bottom is set by our DFT code's gap, so depths below it from VASP's cells would change by as much against VASP's own.", "DD-RSH-CAM's share of exact exchange comes from the electronic permittivity in r²SCAN, and wasn't made self-consistent. Fitted to the screening in the random-phase approximation on r²SCAN's bands, its inverse range is 1.51 Å⁻¹.", "The search can still miss a lower structure. In 91 settled defects of a random sample, twelve further random starting structures at each charge that they held lowered the least energy at some Fermi level by over 0.1 eV in 11, in r²SCAN's first supercell. The median of those falls was 0.4 eV (17% of the gap), and the largest 1.9 eV. Counting unstable charges too, 27 of 424 states fell by over 0.1 eV. This record's values include no such further random structures.", "At a charge of +4, the stage with random starts replaced the search's earlier state, for a gain of under 0.5 eV. That earlier state didn't go on to any larger supercell or hybrid, where it could be the lower. ", "To scale any error here, 0.1 eV is 1.8% of this crystal's gap in HSE06. The tests and other runs of ours that the methods' notes cite mostly used earlier builds of the programs."], "on r²SCAN": ["Aligned by the mean electrostatic potential, HSE06's valence-band top lies 0.70 eV below r²SCAN's, and its conduction-band bottom 0.43 eV above r²SCAN's, whose gap is 4.55 eV with the supercell's settings. Unless it is said below, a deep level stays put while those edges move, so its depth changes by that edge's shift.", "With r²SCAN, VASP also relaxed the states that are stable or nearly so in a larger supercell, of 144 atoms whose images lie 12.4 Å apart, and corrected them likewise. That changed their energies by −0.08 eV at +5, −0.18 eV at +4, −0.16 eV at +3, +0.03 eV at +2, +0.01 eV at +1, +0.01 eV at 0, 0.00 eV at −1, +0.06 eV at −2 and +0.13 eV at −3. The results include those changes, while the structures and the relaxation that follows a capture are the first cell's. Any other charge takes the change of the nearest one that was repeated. Counting from the valence-band top, the first cell alone gave (+5/+3) at 1.64 eV; (+3/+1) at 3.43 eV; (+1/−1) at 4.07 eV; (−1/−3) at 4.31 eV. A still larger cell might move the formation energy by up to as much again, either way.", "The level (+5/+3) takes more than one electron at once (negative U), and there the charge +4 lies 0.81 eV higher. The level (+3/+1) takes more than one electron at once (negative U), and there the charge +2 lies 0.96 eV higher. The level (+1/−1) takes more than one electron at once (negative U), and there the charge 0 lies 0.84 eV higher. The level (−1/−3) takes more than one electron at once (negative U), and there the charge −2 lies 0.44 eV higher.", "At a charge of −3, it has 6 Hf at 2.42 to 2.87 Å and 7 O at 2.51 to 2.91 Å, and one O atom has moved 1.1 Å away from it. At a charge of −1, it has 1 O at 1.76 Å. At a charge of +1, it has 2 O at 1.73 to 1.77 Å. At a charge of +3, it has 3 O at 1.59 to 1.63 Å, and one Hf atom has moved 1.6 Å away from it. At a charge of +5, it has 5 O at 1.63 to 1.70 Å.", "At a charge of −3 the defect can capture a hole from the valence-band top, which frees 3.94 eV. The atoms then move, by 4.1 amu^½ Å in mass-weighted distance, and give 1.08 eV to phonons, so the emission peaks at 2.87 eV. Of that relaxation, 0.28 eV is the correction for the cell's size, mostly for the ions' polarisation beyond it. The motion and its forces are only those within the cell. By the forces that set off that motion, the phonons' mean energy is 48 meV, and so the Huang–Rhys factor is 22. That makes the band 0.54 eV wide at half its height in the cold, and 0.63 eV at 300 K. The two states' parabolas cross 1.9 eV up, which is the classical barrier to capture without light. Any error in HSE06's gap passes into these energies. This capture is at the level (−2/−3), 3.94 eV above the valence-band top and 1.74 eV below the conduction-band bottom. That isn't among the levels above, since the state at a charge of −2 misses being stable by 0.44 eV where it comes nearest. In that state, with one unpaired electron and 52% of the atoms' spin on one P and one O, it has 4 O at 2.18 to 2.65 Å and 3 Hf at 2.40 to 2.65 Å, and one O atom has moved 0.8 Å away from it. Stiff modes rule the phonons' mean energy, so the Huang–Rhys factor is a lower bound. The hole is taken from its band's edge, though by this method it first traps itself in this crystal, by 0.40 eV, which would lower the zero-phonon line by as much. In our tests of an earlier version of this method in GaN, emission peaks were 0.15 to 0.9 eV too low, or 4 to 26% of its gap.", "At a charge of +5 the correction for the cell's size is 3.8 eV. It takes the charge as a point, and hasn't been tested here at so high a charge, so what rests on that state is less sure than usual.", "With the Fermi level less than 1.90 eV above the valence-band top its energy is below zero, so it would form until it had pushed the Fermi level back.", "The size correction reaches 3.8 eV in the first supercell, so the energy at a charge of +5 and +4 is less sure. HSE06 often makes so wide a gap too narrow, by a few tenths of an eV or, in the widest, by over 2 eV, so levels may lie further from one edge or both than is given, and one just inside the true gap may be missed. The edges' error also passes into the formation energies of charged states, and of those with a shallow or localised carrier.", "The chemical potentials rest on energies at 0 K in r²SCAN, by our DFT code, of the elements, the host and any competing phases, each relaxed within its symmetry and searched for lower magnetic states in small cells. Those phases were picked from lists of known and predicted crystals by earlier calculations and learned potentials' estimates, so one may have been missed. Unmeasured cells that seem to be only the host with a little of the guest weren't counted."], "on HSE06": ["Our DFT code then relaxed the perfect cell and ten of the defect's structures in HSE06, on the same lattice. The perfect cell's atoms hardly moved. The valence-band top and the gap of 5.72 eV are HSE06's by our DFT code for the crystal's own cell, whose atoms were relaxed likewise, but on a k-mesh and with its symmetry kept. That widened the gap by 0.04 eV.", "At each structure's end our DFT code searched for a lower electronic state, with the net spin free. The atoms were held in that search, so it can miss a state that is lower only once they have moved. For the states that count it found none more than 0.03 eV lower.", "With r²SCAN, VASP also relaxed the states that are stable or nearly so in a larger supercell, of 144 atoms whose images lie 12.4 Å apart, and corrected them likewise. That changed their energies by −0.08 eV at +5, −0.18 eV at +4, −0.16 eV at +3, +0.03 eV at +2, +0.01 eV at +1, +0.01 eV at 0, 0.00 eV at −1, +0.06 eV at −2 and +0.13 eV at −3. HSE06 wasn't run in that cell, and its energies at those charges are given the same changes. Any other charge takes the change of the nearest one that was repeated.", "As the Fermi level rises through the gap, the defect's charge goes from +5 to +3, then +1, then −1, then −3. (+5/+3) lies 1.80 eV above the valence-band top and 3.93 eV below the conduction-band bottom. It takes more than one electron at once (negative U), and there the charge +4 lies 1.04 eV higher. (+3/+1) lies 3.62 eV above the valence-band top and 2.10 eV below the conduction-band bottom. It takes more than one electron at once (negative U), and there the charge +2 lies 1.07 eV higher. (+1/−1) lies 4.19 eV above the valence-band top and 1.53 eV below the conduction-band bottom. It takes more than one electron at once (negative U), and there the charge 0 lies 0.95 eV higher. (−1/−3) lies 4.49 eV above the valence-band top and 1.23 eV below the conduction-band bottom. It takes more than one electron at once (negative U), and there the charge −2 lies 0.51 eV higher.", "Counting from the valence-band top, the study from r²SCAN's energies, in HSE06's gap of 5.68 eV on r²SCAN's structure, has (+5/+3) at 1.60 eV; (+3/+1) at 3.52 eV; (+1/−1) at 4.07 eV; (−1/−3) at 4.38 eV.", "At a charge of −3, it has 6 Hf at 2.46 to 2.86 Å and 8 O at 2.52 to 2.99 Å, and one O atom has moved 1.1 Å away from it. At a charge of −1, it has 1 O at 1.76 Å. At a charge of +1, it has 2 O at 1.71 to 1.75 Å. At a charge of +3, it has 3 O at 1.58 to 1.61 Å, and one Hf atom has moved 1.6 Å away from it. At a charge of +5, it has 5 O at 1.62 to 1.69 Å.", "The defect's own relaxation in HSE06 gained 0.03 eV at +5, 0.01 eV at +4, 0.02 eV at +3, 0.02 eV at +2, 0.03 eV at +1, 0.01 eV at 0, 0.01 eV at −1, 0.01 eV at −2 and 0.01 eV at −3.", "At a charge of +5 the correction for the cell's size is 2.5 eV. It takes the charge as a point, and hasn't been tested here at so high a charge, so what rests on that state is less sure than usual.", "HSE06 often makes so wide a gap too narrow, by a few tenths of an eV or, in the widest, by over 2 eV, so levels may lie further from one edge or both than is given, and one just inside the true gap may be missed."], "on DD-RSH-CAM": ["Our DFT code then relaxed the perfect cell and ten of the defect's structures in DD-RSH-CAM, on the same lattice. The perfect cell's atoms moved by up to 0.02 Å, which gained 0.04 eV, and the defect's structures were given the same moves beforehand. The valence-band top and the gap of 6.84 eV are DD-RSH-CAM's by our DFT code for the crystal's own cell, whose atoms were relaxed likewise, but on a k-mesh and with its symmetry kept. That widened the gap by 0.09 eV. DD-RSH-CAM's share of exact exchange falls from 100% at short range to 22% at long range, which is the inverse of the crystal's electronic permittivity, and is half way between at 0.3 Å. Where a band edge is made of d levels whose shell isn't full, DD-RSH-CAM's gap can be far too wide: by 1 to 3 eV in the monoxides from MnO to NiO (Liu et al., 2020, J. Phys.: Condens. Matter 32, 015502). In our tests it is 0.7 eV too wide in TiO₂, whose shell is empty, and in LiCoO₂, whose cobalt has no moment, it is 6.5 eV where HSE06 gives 4.2.", "At each structure's end our DFT code searched for a lower electronic state, with the net spin free. The atoms were held in that search, so it can miss a state that is lower only once they have moved. For the states that count it found none more than 0.03 eV lower.", "With r²SCAN, VASP also relaxed the states that are stable or nearly so in a larger supercell, of 144 atoms whose images lie 12.4 Å apart, and corrected them likewise. That changed their energies by −0.08 eV at +5, −0.18 eV at +4, −0.16 eV at +3, +0.03 eV at +2, +0.01 eV at +1, +0.01 eV at 0, 0.00 eV at −1, +0.06 eV at −2 and +0.13 eV at −3. DD-RSH-CAM wasn't run in that cell, and its energies at those charges are given the same changes. Any other charge takes the change of the nearest one that was repeated.", "As the Fermi level rises through the gap, the defect's charge goes from +5 to +3, then +1, then −1, then −3. (+5/+3) lies 2.51 eV above the valence-band top and 4.33 eV below the conduction-band bottom. It takes more than one electron at once (negative U), and there the charge +4 lies 1.11 eV higher. (+3/+1) lies 4.46 eV above the valence-band top and 2.38 eV below the conduction-band bottom. It takes more than one electron at once (negative U), and there the charge +2 lies 1.16 eV higher. (+1/−1) lies 4.96 eV above the valence-band top and 1.88 eV below the conduction-band bottom. It takes more than one electron at once (negative U), and there the charge 0 lies 1.01 eV higher. (−1/−3) lies 5.24 eV above the valence-band top and 1.60 eV below the conduction-band bottom. It takes more than one electron at once (negative U), and there the charge −2 lies 0.54 eV higher.", "Counting from the valence-band top, the study from r²SCAN's energies, in HSE06's gap of 5.7 eV, has (+5/+3) at 1.60 eV; (+3/+1) at 3.52 eV; (+1/−1) at 4.07 eV; (−1/−3) at 4.38 eV. That puts (+5/+3) 4.08 eV, (+3/+1) 2.17 eV, (+1/−1) 1.61 eV and (−1/−3) 1.31 eV below HSE06's conduction-band bottom.", "At a charge of −3, it has 6 Hf at 2.44 to 2.87 Å and 7 O at 2.52 to 2.92 Å, and one O atom has moved 1.1 Å away from it. At a charge of −1, it has 1 O at 1.73 Å. At a charge of +1, it has 2 O at 1.67 to 1.72 Å. At a charge of +3, it has 3 O at 1.56 to 1.59 Å, and one Hf atom has moved 1.5 Å away from it. At a charge of +5, it has 5 O at 1.60 to 1.67 Å, and one O atom has moved 0.7 Å towards it.", "The defect's own relaxation in DD-RSH-CAM gained 0.11 eV at +5, 0.04 eV at +4, 0.05 eV at +3, 0.05 eV at +2, 0.07 eV at +1, 0.04 eV at 0, 0.04 eV at −1, 0.02 eV at −2 and 0.02 eV at −3.", "At a charge of +5 the correction for the cell's size is 2.5 eV. It takes the charge as a point, and hasn't been tested here at so high a charge, so what rests on that state is less sure than usual."]}, "run_times": ["HSE06 single point, with a search for lower states, in our DFT code (72 atoms): 380 s on 8 vCPUs (AMD EPYC).", "HSE06 relaxation, with a search for lower states, in our DFT code, 9 runs (72 to 73 atoms): 234 to 1,062 s each on 8 vCPUs (AMD EPYC).", "HSE06 band edges of the host in our DFT code (12 atoms): 18 s on 16 vCPUs (AMD EPYC).", "HSE06 relaxation of the host's own cell in our DFT code (12 atoms): 77 s on 8 vCPUs (AMD EPYC).", "HSE06 band edges of the host in our DFT code (12 atoms): 34 s on 8 vCPUs (AMD EPYC).", "HSE06 relaxation, with a search for lower states, in our DFT code (73 atoms): 38 s on one H200.", "HSE06 relaxation, with a search for lower states, in our DFT code (73 atoms): 24 s on one H100.", "DD-RSH-CAM single point, with a search for lower states, in our DFT code (72 atoms): 658 s on 8 vCPUs (AMD EPYC).", "DD-RSH-CAM relaxation, with a search for lower states, in our DFT code, 9 runs (72 to 73 atoms): 457 to 1,837 s each on 8 vCPUs (AMD EPYC).", "DD-RSH-CAM band edges of the host in our DFT code (12 atoms): 44 s on 16 vCPUs (AMD EPYC).", "DD-RSH-CAM relaxation of the host's own cell in our DFT code (12 atoms): 110 s on 8 vCPUs (AMD EPYC).", "DD-RSH-CAM band edges of the host in our DFT code (12 atoms): 155 s on 8 vCPUs (Intel Xeon).", "DD-RSH-CAM relaxation, with a search for lower states, in our DFT code (73 atoms): 55 s on one H200.", "DD-RSH-CAM relaxation, with a search for lower states, in our DFT code (73 atoms): 36 s on one H100.", "HSE06 single point of a reference in our DFT code (4 atoms): 20 s on 8 vCPUs (AMD EPYC).", "r²SCAN single point, with a search for lower states, in our DFT code, 6 runs (72 to 73 atoms): 37 to 114 s each on 8 vCPUs (AMD EPYC).", "r²SCAN single point of a reference in our DFT code (4 atoms): 3 s on 8 vCPUs (AMD EPYC).", "G₀W₀ of the host in our DFT code (12 atoms): 7 s on 32 vCPUs (AMD EPYC).", "G₀W₀ of a doped supercell in our DFT code, 4 runs (73 atoms): 55 to 119 s each on 16 vCPUs (AMD EPYC)."]}